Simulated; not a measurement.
{"formula": "Y2PdZn3", "space_group": "Pmm2", "property": "Bader charges", "method": {"name": "r²SCAN, with Bader's analysis of the density", "program": "our DFT code", "known_error": "In our tests on over 100 crystals, our DFT code's and VASP's mean charges of an element differed by 0.01 e in the median, and by about 0.3 e at most, in perchlorates, where our DFT code's match a calculation with all the electrons."}, "notes": ["Sites are numbered by element in the order of the structure's list, and are given only where an element's atoms differ by 0.05 e or more.", "A Bader charge is not an oxidation state: in a salt it's usually smaller, and in an alloy it also counts how the atoms share the space.", "Our own script averages the atoms' charges, and gives any maximum of the density on a bond between two like atoms of a non-metal or metalloid to those atoms.", "Electrons between the atoms, as in an electride, count as an atom's unless the density has a maximum there."], "structure": {"cell": {"a": 3.586, "b": 4.391, "c": 7.624}, "sites": [["Y", "1a", 0, 0, 0], ["Y", "1b", 0, 0.5, 0.4745], ["Pd", "1c", 0.5, 0, 0.3232], ["Zn", "1c", 0.5, 0, 0.6622], ["Zn", "1d", 0.5, 0.5, 0.1456], ["Zn", "1d", 0.5, 0.5, 0.8167]], "relaxed_in": "r²SCAN", "starting_structure": "a calculated one from the Alexandria database"}, "values": {"mean_charges_e": {"Y": 1.69, "Pd": -1.36, "Zn": -0.67}, "charges_of_unlike_sites_e": {"Zn1": -0.65, "Zn2": -0.6, "Zn3": -0.76}, "mean_basin_volumes_Å3": {"Y": 16.1, "Pd": 25.0, "Zn": 20.9}}, "ground_state": {"method": "r²SCAN", "program": "our DFT code", "energy_above_hull_meV_per_atom": 34, "magnetic_order": "none"}, "run_times": {"this_property": ["Our DFT code, r²SCAN single point with Bader charges (6 atoms, 770 k-points): 42 s on 4 vCPUs (AMD EPYC)."]}}